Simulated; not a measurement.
{"formula": "ScAlO3", "space_group": "Pnma", "property": "the elastic constants, and the bulk, shear and Young's moduli", "method": {"name": "small strains, starting from the crystal as relaxed in r²SCAN", "program": "our DFT code", "run_in": "r²SCAN", "as_run": ["Our DFT code strained the relaxed crystal, in r²SCAN."], "in_general": "The cell is strained slightly along each independent direction, its atoms are relaxed, and the elastic constants are read from the stresses, in the ground state's own method and magnetic order. The moduli are Hill's means for a dense polycrystal at 0 K. They say how a perfect crystal gives at first, and nothing of when it yields or breaks. Our DFT code, VASP or ABINIT gives the forces and stresses, and our own scripts fit the constants to them. Outside our DFT code they also relax the atoms, and they correct VASP's stress for its cutoff."}, "notes": ["Our DFT code strained the relaxed crystal, in r²SCAN."], "values": {"bulk_modulus_in_GPa": 229, "shear_modulus_in_GPa": 132, "Young's_modulus_in_GPa": 331}, "structure": {"cell": {"a": 5.223, "b": 7.211, "c": 4.928}, "sites": [["Sc", "4c", 0.0695, 0.25, 0.4783], ["Al", "4a", 0, 0, 0], ["O", "4c", 0.4555, 0.25, 0.6208], ["O", "8d", 0.1948, 0.5617, 0.6916]], "relaxed_in": "r²SCAN", "starting_structure": "a measured one from the Crystallography Open Database"}, "notes_on_the_results": {"notes": ["Elastic constants in GPa (atoms relaxed under strains of about 1%, x along a and y in the plane of a and b): C₁₁ = 460, C₁₂ = 159, C₁₃ = 140, C₂₂ = 324, C₂₃ = 140, C₃₃ = 414, C₄₄ = 127, C₅₅ = 120, C₆₆ = 168.", "A polycrystal, by Hill's mean: bulk modulus 229 GPa, shear modulus 132 GPa, Young's modulus 331 GPa, Poisson's ratio 0.26."]}, "run_times": {"this_calculation": ["Our DFT code, r²SCAN relaxation in a fixed cell for the elastic constants, 7 runs (20 atoms, 96 k-points): from 5 s (1 step) to 21 s (5 steps) on 16 vCPUs, summing to 1.7 min."]}}